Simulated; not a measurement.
{"material": "amorphous As₂₉Se₃₈Te₃₃", "family": "selector and phase-change alloys", "design": {"base": "As", "second": "Se", "second_percent": 38, "third": "Te", "third_percent": 33, "fourth": null, "fourth_percent": 0}, "nominal_atomic_percent": {"As": 29.0, "Se": 38.0, "Te": 33.0}, "method": "One cell of this glass, which learned potentials quenched from the melt and DFT then relaxed. One cell's values scatter about the glass's. The melts were cooled under a load, which was chosen to bring six trial glasses near their measured densities. So fast a quench leaves more disorder than a real glass has, and the composition may really crystallise or unmix. VASP then calculated the cells in r²SCAN+rVV10 at one k-point, without spin. A cell counts as relaxed if no force is over 0.15 eV/Å. A learned potential proposes how the ions follow a strain or a field, and directions in which it slides are pinned. That can leave one cell's modulus a fifth too high. The moduli are Voigt's averages, an upper bound. Neighbours are counted within 0.4 Å of the sum of their covalent radii but not across four-membered rings, and their means are over the atoms. The mean bond length averages each kind of bond's median. The formation energy is from the elements' crystals and molecules, whose runs had their own cutoff and k-meshes, with no correction. The electrons' responses are plain r²SCAN's. The spectrum is of independent electrons on a finer mesh, with the empty bands raised by HSE06's shift. Tauc's line is fitted where α is 100,000 to 400,000 per cm. The index is at 1550 nm, from that spectrum alone. The index leaves out the defects' absorption, below the Tauc gap or under 0.25 eV in r²SCAN. A nearly gapless cell's index can be a fifth from the others'.", "check_against_measurements": {"summary": "Against measurements on chalcogenide films and glasses, this method's mean error, and its root-mean-square error in a change, were: density 3% low and 4% (32 cases, and 1 with no value); Young's modulus 14% low and 20% (32 cases); index 7% high and 11% (18 cases); dielectric constant κ 4% high and 24% (8 cases, and 2 with no value); Tauc gap 22% low and 29% (27 cases). Over amorphous materials of all sorts, they were 1% high and 2% for 50 bond lengths, and 1% high and 13% for 53 coordination numbers. Between like materials the Tauc gap did no better than predicting no change. There were too few cases to judge dielectric constant κ. No formation energy or thermal conductivity was compared.", "properties": {"density": {"bar": "met", "least_change_taken_as_resolved": "10%"}, "Young's modulus": {"bar": "missed, with an error in a change of 20%, against a bar of 13% and 44% for predicting no change", "least_change_taken_as_resolved": "22%"}, "refractive index": {"bar": "missed, with an error in a change of 11%, against a bar of 3.5% and 22% for predicting no change", "least_change_taken_as_resolved": "13%"}, "mean bond length": {"bar": "missed, with an error in a change of 2.7% among films, against a bar of 2% and 22% for predicting no change", "least_change_taken_as_resolved": "4%"}, "mean coordination number": {"bar": "missed, with an error in a change of 13% (15% among films), against a bar of 10% and 69% for predicting no change", "least_change_taken_as_resolved": "17%"}}, "failed": {"Tauc gap, between like materials": "an error in a change of 29%, against a bar of 9% and 24% for predicting no change"}}, "atoms_in_the_cell": {"As": 28, "Se": 37, "Te": 32}, "density_g_per_cm3": 5.052, "youngs_modulus_gpa": 17.925, "mean_coordination": 2.309, "mean_bond_length_angstrom": 2.548, "formation_energy_ev_per_atom": 0.038, "bulk_modulus_gpa": 13.712, "shear_modulus_gpa": 6.99, "failures": [], "structure_from_the_learned_potential": {"cubic_cell_side_angstrom": 14.368, "positions_angstrom": {"As": [[9.63, 7.114, 5.589], [9.836, 10.545, 7.213], [2.033, 12.521, 12.093], [4.496, 12.92, 9.079], [11.051, 2.053, 10.911], [8.593, 4.531, 12.588], [0.956, 9.977, 0.3], [0.432, 5.336, 8.921], [5.132, 14.042, 1.036], [2.958, 4.814, 11.498], [6.474, 1.483, 8.247], [0.025, 9.109, 6.687], [6.193, 6.266, 4.71], [12.464, 11.949, 2.017], [3.373, 3.074, 8.3], [10.565, 12.397, 13.664], [0.411, 7.299, 10.416], [6.728, 7.72, 9.193], [1.493, 0.348, 0.682], [0.957, 11.305, 3.799], [5.791, 10.509, 6.514], [0.894, 6.263, 4.66], [10.819, 3.041, 3.267], [9.598, 8.814, 3.714], [7.244, 8.314, 2.968], [5.6, 6.789, 0.181], [7.359, 4.423, 10.367], [3.679, 2.886, 0.13]], "Se": [[5.638, 14.318, 3.461], [4.807, 1.932, 9.931], [2.334, 2.158, 2.034], [4.066, 8.614, 0.146], [6.486, 4.589, 6.485], [10.083, 11.498, 1.487], [1.606, 10.166, 12.321], [8.483, 2.559, 9.362], [0.343, 9.38, 9.087], [2.813, 7.109, 10.746], [4.281, 9.253, 5.106], [0.211, 7.676, 0.172], [7.943, 5.192, 3.464], [3.043, 12.854, 1.024], [9.666, 2.381, 12.884], [2.683, 5.045, 13.894], [2.081, 4.271, 5.057], [13.474, 11.422, 14.217], [8.616, 6.266, 9.349], [1.131, 11.239, 6.225], [0.639, 4.167, 11.053], [13.205, 10.087, 3.373], [11.586, 4.455, 11.156], [10.943, 8.439, 7.116], [6.067, 6.937, 12.158], [6.625, 3.785, 13.785], [11.956, 11.753, 7.146], [13.228, 3.076, 2.893], [4.545, 10.516, 8.605], [6.876, 13.501, 8.699], [2.532, 1.406, 13.008], [9.088, 10.817, 4.908], [4.171, 1.906, 6.417], [11.586, 0.159, 0.064], [7.234, 8.551, 6.981], [7.728, 8.014, 0.683], [1.76, 7.453, 6.596]], "Te": [[9.806, 0.801, 6.872], [6.699, 2.863, 3.549], [10.805, 3.412, 5.868], [11.064, 5.892, 0.837], [5.399, 9.507, 12.277], [13.069, 0.806, 12.38], [0.127, 13.817, 3.52], [5.62, 10.417, 3.192], [7.875, 2.052, 1.16], [12.247, 12.461, 10.87], [0.956, 1.0, 9.73], [12.147, 5.325, 8.839], [4.692, 12.663, 11.721], [11.3, 13.476, 5.327], [9.516, 9.375, 12.11], [4.024, 12.917, 4.836], [2.49, 7.311, 2.766], [1.916, 0.518, 5.613], [7.537, 10.122, 10.311], [4.642, 5.483, 7.979], [9.782, 13.408, 10.208], [11.666, 9.673, 10.425], [11.854, 5.968, 4.865], [0.004, 2.771, 6.087], [12.858, 3.828, 0.452], [12.998, 1.152, 8.236], [10.023, 0.599, 2.847], [4.353, 5.287, 2.935], [1.297, 12.612, 9.526], [6.578, 11.936, 0.537], [8.204, 13.231, 12.734], [12.266, 7.584, 13.405]]}}, "structure_relaxed_by_dft": {"cubic_cell_side_angstrom": 14.41, "positions_angstrom": {"As": [[9.662, 7.356, 5.548], [9.938, 10.624, 7.459], [2.024, 12.577, 12.105], [4.266, 12.829, 8.965], [10.776, 2.605, 10.636], [8.623, 4.656, 12.783], [0.931, 9.988, 0.193], [0.43, 5.332, 8.972], [5.063, 14.125, 1.039], [2.942, 4.785, 11.517], [6.391, 1.258, 7.955], [0.195, 8.84, 6.63], [6.142, 6.108, 4.525], [12.518, 11.844, 1.812], [3.686, 3.118, 8.5], [10.5, 12.574, 13.65], [0.517, 7.326, 10.398], [6.698, 7.918, 9.367], [1.498, 0.296, 0.413], [0.93, 11.138, 3.736], [5.606, 10.426, 6.56], [1.026, 6.037, 5.013], [10.652, 2.776, 3.034], [9.866, 9.182, 3.766], [7.532, 8.537, 3.054], [5.745, 6.999, 0.426], [7.552, 4.7, 10.487], [3.669, 2.93, 0.23]], "Se": [[5.541, 0.053, 3.436], [5.193, 1.892, 9.971], [2.135, 2.084, 1.925], [4.054, 8.654, 0.383], [6.825, 4.723, 6.443], [10.186, 11.322, 1.346], [1.725, 10.199, 12.309], [8.858, 3.136, 9.236], [0.201, 9.298, 9.008], [2.944, 7.085, 10.756], [4.303, 9.25, 4.881], [0.29, 7.674, 14.128], [7.962, 5.318, 3.176], [3.03, 12.852, 1.041], [9.736, 2.506, 12.78], [2.661, 5.035, 13.92], [1.92, 3.841, 5.422], [13.439, 11.288, 14.027], [8.718, 6.672, 9.685], [1.116, 11.046, 6.152], [0.603, 4.238, 11.149], [13.286, 9.948, 3.191], [11.585, 4.822, 11.224], [10.959, 8.473, 7.217], [6.063, 6.987, 12.44], [6.581, 3.705, 13.817], [12.19, 11.633, 7.594], [13.085, 2.751, 2.656], [4.257, 10.421, 8.595], [6.546, 13.278, 8.125], [2.729, 1.377, 12.993], [9.224, 11.017, 5.138], [4.37, 1.787, 6.621], [11.682, 0.083, 0.232], [7.153, 8.592, 7.093], [7.854, 8.334, 0.723], [2.138, 7.411, 6.687]], "Te": [[9.679, 0.229, 7.069], [7.038, 2.912, 3.469], [10.521, 3.46, 5.562], [11.266, 6.053, 1.099], [5.214, 9.555, 12.369], [13.142, 0.643, 12.541], [0.016, 13.717, 3.453], [5.88, 10.572, 3.308], [7.678, 1.956, 0.949], [12.041, 13.089, 10.705], [1.053, 1.048, 9.89], [12.182, 5.613, 8.891], [4.676, 12.666, 11.609], [11.858, 13.449, 5.702], [9.5, 9.688, 12.229], [3.963, 12.974, 4.761], [2.378, 6.625, 2.832], [1.817, 0.204, 5.407], [7.398, 10.284, 10.493], [4.921, 5.469, 7.939], [9.492, 13.639, 9.727], [11.627, 9.839, 10.521], [11.796, 5.868, 5.128], [13.992, 2.761, 5.851], [13.101, 4.062, 0.467], [13.273, 1.793, 8.458], [10.07, 0.301, 3.537], [4.294, 4.625, 3.227], [1.121, 12.667, 9.638], [6.589, 12.032, 0.482], [8.074, 13.552, 13.09], [12.238, 7.674, 13.469]]}}, "run_times": ["melt and quench on a learned NEP in LAMMPS, and an anneal on PET-MAD-S 1.6, 6 runs (97 to 103 atoms): 1,449 to 1,577 s each on 4 vCPUs (AMD EPYC).", "r²SCAN+rVV10 relaxation in VASP, 6 runs (97 to 103 atoms): 755 to 2,921 s each on 16 vCPUs (AMD EPYC, Intel Xeon).", "r²SCAN response to a field in VASP, with no result, 2 runs: 61 to 77 s each on 16 vCPUs (AMD EPYC, Intel Xeon).", "r²SCAN+rVV10 elastic constants in VASP, 6 runs (97 to 103 atoms): 700 to 1,772 s each on 16 vCPUs (AMD EPYC, Intel Xeon).", "HSE06 levels in VASP, 4 runs (97 to 103 atoms): 189 to 343 s each on 16 vCPUs (AMD EPYC).", "r²SCAN optical spectrum in VASP, 4 runs (97 to 103 atoms): 361 to 1,058 s each on 16 vCPUs (AMD EPYC, Intel Xeon).", "r²SCAN response to a field in VASP, 2 runs (103 atoms): 3,994 to 15,721 s each on 16 vCPUs (AMD EPYC).", "r²SCAN+rVV10 force constants in VASP (103 atoms): 855 s on 16 vCPUs (AMD EPYC)."]}